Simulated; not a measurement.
{"formula": "Cs5NbO4F2", "space_group": "Amm2", "property": "effective masses", "method": {"name": "r²SCAN+rVV10 without spin–orbit coupling or phonons, as the bare bands' conductivity masses, averaged over each edge's carriers at 300 K", "program": "The DFT code and BoltzTraP2 26.3.1", "known_error": "We have no test on bands as narrow as its holes', whose masses depend strongly on the functional, and whose real carriers often hop as small polarons, while in our tests the electrons' masses of 12 semiconductors were 8% off HSE06's."}, "notes": ["A carrier's mass is the harmonic mean over directions.", "The distance to the next band is the least at one k-point, among the states within 0.1 eV of the edge.", "Values are capped at 50 mₑ. A heavier mass is only rough, and the interpolation's noise can make it far too light.", "The remaining notes are on the crystal's structure and ground state.", "In a wide-gap oxide of Ti, V, Nb, Ta, Mo or W, the gap in r²SCAN+rVV10 is typically 0 to 15% below the measured edge of absorption, by our tests."], "structure": {"cell": {"a": 8.409, "b": 10.619, "c": 6.891}, "sites": [["Cs", "2a", 0, 0, 0], ["Cs", "8f", 0.2634, 0.1797, 0.4923], ["Nb", "2b", 0.5, 0, -0.0041], ["O", "4c", 0.3202, 0, 0.1522], ["O", "4e", 0.5, 0.1419, 0.8379], ["F", "4d", 0, 0.2266, 0.7517]], "relaxed_in": "r²SCAN+rVV10", "starting_structure": "a calculated one from the Alexandria database"}, "values": {"electron_mass_mₑ": 0.59, "electron_masses_by_direction_mₑ": {"along b": 0.53, "along c": 0.61, "along a": 0.65}, "electron_density_of_states_mass_mₑ": 0.58, "effective_density_of_conduction_states_at_300_K_per_cm3": 1.1e+19, "conduction_bottom_at": "Γ", "distance_to_the_next_conduction_band_eV": 0.88, "hole_mass_mₑ": 4.6, "hole_masses_by_direction_mₑ": {"along a": 1.7, "along b": 28, "along c": "over 50"}, "hole_density_of_states_mass_mₑ": 10, "effective_density_of_valence_states_at_300_K_per_cm3": 8.4e+20, "valence_top_at": "Γ", "distance_to_the_next_valence_band_eV": 0.0}, "ground_state": {"method": "r²SCAN+rVV10", "program": "dft", "energy_above_hull_meV_per_atom": 28, "magnetic_order": "none"}, "notes_on_the_results": {"notes": ["Holes, whose edge lies at Γ: 1.67 mₑ along a, 28.4 along b and 56 along c, with a harmonic mean of 4.61. Their density-of-states mass, with all bands and valleys, is 10.4 mₑ. At the edge's own wavevector, the next band lies 0.06 eV lower. Among the states within 0.1 eV of the edge, that vertical distance falls to zero."]}, "run_times": {"this_property": ["r²SCAN+rVV10 single point with band energies, 5 runs (12 atoms, 45 k-points): from 6 s (bands at 40 k-points) to 22 s (bands at 320 k-points) on 16 vCPUs (AMD EPYC), summing to 83 s.", "BoltzTraP2, band interpolation and Boltzmann transport (12 atoms, 7 bands, 493 irreducible k-points): 4 s on 4 vCPUs (Intel Xeon).", "Together these used 22 vCPU-minutes."]}}